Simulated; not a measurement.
{"formula": "Ba2GeAsN", "space_group": "P2_1/m", "property": "effective masses", "method": {"name": "r²SCAN+rVV10 without spin–orbit coupling or phonons, as the bare bands' conductivity masses, averaged over each edge's carriers at 300 K", "program": "The DFT code and BoltzTraP2 26.3.1"}, "notes": ["A carrier's mass is the harmonic mean over directions.", "The distance to the next band is the least at one k-point, among the states within 0.1 eV of the edge.", "Coordinates of k are in the reciprocal axes of the conventional cell."], "caution": "Some of these results are doubtful; see the notes after them.", "structure": {"cell": {"a": 7.047, "b": 4.158, "c": 9.607, "beta": 110.07}, "sites": [["Ba", "2e", 0.197, 0.25, 0.3886], ["Ba", "2e", 0.7572, 0.25, 0.9789], ["Ge", "2e", 0.1649, 0.25, 0.709], ["As", "2e", 0.5969, 0.25, 0.2736], ["N", "2e", 0.0327, 0.25, 0.8443]], "relaxed_in": "r²SCAN+rVV10", "starting_structure": "a calculated one from the Alexandria database"}, "values": {"electron_mass_mₑ": 0.27, "electron_masses_by_direction_mₑ": {"along b": 0.11, "at 6° from [10−1]": 0.83, "at 23° from the normal to the bc plane": 1.5}, "electron_density_of_states_mass_mₑ": 0.7, "effective_density_of_conduction_states_at_300_K_per_cm3": 1.5e+19, "conduction_bottom_at": "near k = (0.44, 0, −0.56)", "distance_to_the_next_conduction_band_eV": 0.59, "hole_mass_mₑ": 0.99, "hole_masses_by_direction_mₑ": {"along b": 0.54, "normal to the ab plane": 1.3, "along a": 2.5}, "hole_density_of_states_mass_mₑ": 2.1, "effective_density_of_valence_states_at_300_K_per_cm3": 7.5e+19, "valence_top_at": "near k = (0.49, 0.11, 0.03)", "distance_to_the_next_valence_band_eV": 0.41}, "ground_state": {"method": "r²SCAN+rVV10", "program": "dft", "energy_above_hull_meV_per_atom": 95, "magnetic_order": "none"}, "notes_on_the_results": {"notes": ["The gap of these bands, 0.19 eV, is well under HSE06's with spin–orbit coupling, 0.48, so a light band's mass is probably too light.", "The remaining notes are on the crystal's structure and ground state.", "In r²SCAN+rVV10, a gap as narrow as this crystal's is often half the real one, or less."], "on_the_method": {"known_error": "These bands' gap is far from HSE06's, which our tests don't cover, and a light band's mass can then be off by a factor of two or more."}}, "run_times": {"this_property": ["r²SCAN+rVV10 single point with band energies, 6 runs (10 atoms, 96 k-points): from 8 s (bands at 63 k-points) to 15 s (bands at 320 k-points) on 16 vCPUs (AMD EPYC), summing to 68 s.", "r²SCAN+rVV10 single point with band energies (10 atoms, 96 k-points, bands at 2 k-points): 7 s on 4 vCPUs (AMD EPYC).", "BoltzTraP2, band interpolation and Boltzmann transport (10 atoms, 3 bands, 644 irreducible k-points): 29 s on 4 vCPUs (Intel Xeon).", "Together these used 21 vCPU-minutes."]}}